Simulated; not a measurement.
{"formula": "Ti2CBi", "space_group": "Pmmn", "property": "optical response and colour of a metal", "method": {"name": "r²SCAN+rVV10", "program": "dft", "known_error": "In our tests on 21 metals, its reflectance near 633 nm missed the measured one by 4 percentage points in the median, but by 19 to 28 in copper, TiN and AuAl₂, and in an earlier test by 38 in VN."}, "notes": ["The spectrum is that of independent particles, without local fields or spin–orbit coupling. The free electrons' damping isn't calculated, but taken as 0.1 eV. The transitions between bands are smeared by 0.1 eV, and their lifetimes, which would smooth peaks and dips, are left out.", "A reflectance is a flat surface's at normal incidence, and the colour is that of its mirror reflection in daylight. They and ε are means over polarisations. The film is free-standing and has that mean ε, and the sunlight is AM1.5G. The sphere is far smaller than the wavelength, and a value for a range is a mean over photon energy.", "Local fields would change ε most for light polarised perpendicular to its layers.", "The lowest plasmon is taken as the first energy at which ε₁ rises through zero with an ε₂ under 2, or under 5 if that zero is sharp. The strongest peak of energy loss can lie far higher. Over 8 eV ε₁ often grazes zero, so the plasmon can be many eV wide, and another zero could have counted. Its energy hasn't been tested against measurement."], "caution": "The crystal's structure or ground state is in some doubt; see the notes after the results.", "structure": {"origin_choice": 2, "cell": {"a": 3.12, "b": 4.242, "c": 10.633}, "sites": [["Ti", "2a", 0.25, 0.25, 0.0589], ["Ti", "2a", 0.25, 0.25, 0.7904], ["C", "2b", 0.25, 0.75, 0.0773], ["Bi", "2a", 0.25, 0.25, 0.353]], "relaxed_in": "r²SCAN+rVV10", "starting_structure": "a guess, made by putting other elements into another crystal's structure, and relaxing or resizing it with learned potentials"}, "values": {"unscreened_plasma_energy_of_free_electrons_eV": 3.34, "least_unscreened_plasma_energy_over_polarisations_eV": 1.48, "polarisation_of_plasmon_and_onset": "along a", "lowest_plasmon_eV": 15.62, "interband_onset_eV": null, "reflectance_percent": {"450 nm": 48, "550 nm": 48, "633 nm": 46, "650 nm": 47}, "permittivity_at_633_nm": {"ε1": 5.9, "ε2": 16}, "interband_ε2": {"0.5 eV": 29, "0.75 eV": 34, "1 eV": 29, "1.25 eV": 22, "1.5 eV": 20, "2 eV": 16, "3 eV": 16, "5 eV": 10}, "colour_CIELAB": {"L*": 75, "a*": -2, "b*": 0, "C*": 2}, "sunlight_absorbed_by_an_opaque_piece_percent": 48, "daylight_through_a_10_nm_film_percent": 26, "width_of_hyperbolic_range_eV": 0.1, "absorption_of_a_small_sphere_in_water_um2_per_um3": {"400 to 700 nm": 12, "700 to 1350 nm": 5.3}, "mean_interband_ε2_from_800_to_2500_nm": 27}, "ground_state": {"method": "r²SCAN+rVV10", "program": "dft", "energy_above_hull_meV_per_atom": 0, "magnetic_order": "none"}, "notes_on_the_results": {"notes": ["The free electrons' plasma energy is 3.34 eV (5.1 along a, 2.3 along b and 1.5 along c). The plasmon is given for light polarised along a, where the crystal conducts best. That polarisation's ε₁ first rises through zero at 1.87 eV, but with an ε₂ of 17 that is too damped to count as a plasmon. The lowest zero that is sharp, or has little loss, is the plasmon at 15.62 eV.", "Up to 8 eV, the mean ε₂ of the transitions between bands has a local peak of 36 at 0.7 eV. For light polarised along a, the ε₂ of the transitions between bands is already over 1 at 0.3 eV, the lowest energy that is looked at, so no onset is given. A clear window, in which it stays under 1 just above the plasmon, is looked for only where the plasmon lies under 5 eV.", "At 633 nm, depending on the polarisation, it reflects 50% along a, 45% along b and 43% along c, a contrast of 7 points.", "The absorption of a small sphere of it in water has no strong, clear peak between 0.5 and 5 eV, but rises to 52 μm² per μm³ by 5 eV. The sphere's plasmon needs ε₁ near −3.5 and a small ε₂.", "From 0.41 eV to 0.51 eV the crystal is hyperbolic: ε₁ is negative for one polarisation and positive for another, and in both larger in size than ε₂. The loss matters least at 0.47 eV, where ε is −78 + 65i along a, 23 + 24i along b and 27 + 23i along c. Its lower end is set by the positive ε₁, and just beyond it ε is 23 + 24i along c. Its upper end is set by the negative ε₁, and just beyond it ε is −58 + 61i along a.", "The remaining notes are on the crystal's structure and ground state.", "The crystal's relaxation moved far from the starting structure.", "The crystal's relaxation began in space group P2_1/m with 8 atoms in the primitive cell, and ended within 0.03 Å of the higher symmetry of space group Pmmn."]}, "run_times": {"this_property": ["r²SCAN+rVV10 single point with independent-particle optics (8 atoms, 392 k-points, 107 bands, k·p interpolation between the k-points): 43 s on 16 vCPUs (AMD EPYC)."]}}